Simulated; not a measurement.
{"formula": "La3MgN", "space_group": "Pm-3m", "property": "orbital make-up of the electronic states", "method": {"name": "r²SCAN+rVV10, with Löwdin's projections of the states", "program": "our DFT code", "known_error": "In our tests on 61 crystals, our DFT code and VASP agreed within 0.05 eV on a centre and 1 point on a share nine times in ten, but another choice of orbitals often changes a share by 10 to 60% of itself, and typically moves a centre by 0.1 eV, or by 0.3 for an early metal's d and 0.7 for a metal's p."}, "notes": ["Our DFT code projects the states on free atoms' orbitals, made orthogonal by Löwdin's method, and our own script averages over energy, so counts and shares are approximate.", "A shell's centre is the mean energy of the middle 80% of its filled states, over all its element's atoms, and its marks are the means around their 10% and 90% points. Its count includes its share of the bonds, so a formally empty shell has one too.", "What a shell has below the lowest energy that is counted, as in the 2s bands of N, O and F, is left out, so its count can be short.", "Energies are from the Fermi level, and states are counted down to −12 eV. A shell may have gaps between its marks, so its centre is a mean and needn't be a level. Weight in a distant band can pull a mark far out, and the centre too.", "Densities of states are of both spins, and are converged to about 5%, except beside narrow peaks and in dips. Those at the Fermi level are averaged over about 0.1 eV, so beside a steep edge they take in its tail.", "The rest of the states lies in shells that aren't named, such as most elements' outer s, or in no orbital, as between the atoms. Most metals' empty p shells aren't projected on, so their neighbours' counts and shares take in part of that weight.", "The d shell of La is wide enough to take in part of the neighbours' states, so its weight in the filled states and at the Fermi level can be too high.", "The f shell of La is empty in the free atom, so its count is mixed in from other states, and its weight in the filled states and at the Fermi level depends much on the projection."], "structure": {"cell": {"a": 5.162}, "sites": [["La", "3c", 0, 0.5, 0.5], ["Mg", "1a", 0, 0, 0], ["N", "1b", 0.5, 0.5, 0.5]], "relaxed_in": "r²SCAN+rVV10", "starting_structure": "a calculated one from the Alexandria database"}, "values": {"filled_shells": {"La 5d": {"electrons_per_atom": 2.1, "centre_eV": -1.23, "lower_mark_eV": -3.4, "upper_mark_eV": -0.2}, "La 4f": {"electrons_per_atom": 0.1, "centre_eV": -1.67, "lower_mark_eV": -3.3, "upper_mark_eV": -0.2}, "N 2p": {"electrons_per_atom": 3.9, "centre_eV": -2.8, "lower_mark_eV": -3.8, "upper_mark_eV": -1.9}}, "states_at_the_fermi_level_per_eV_per_atom": 0.85, "mean_states_per_eV_per_atom_in_ranges_from_the_fermi_level": {"−1.5 to 0 eV": 0.77, "−0.3 to 0 eV": 1.02, "0 to 0.3 eV": 0.73, "0 to 1.5 eV": 0.85}, "shares_at_the_fermi_level_percent": {"La 5d": 79, "La 4f": 5, "N 2p": 1, "the rest": 14}, "states_at_the_fermi_level_per_eV_per_atom_of_its_element": {"La 5d": 1.13, "La 4f": 0.073, "N 2p": 0.043}}, "ground_state": {"method": "r²SCAN+rVV10", "program": "our DFT code", "energy_above_hull_meV_per_atom": 0, "magnetic_order": "none"}, "notes_on_the_results": {"notes": ["Within 1.5 eV of the Fermi level the density of states, per eV and atom and averaged over about 0.1 eV, is highest (1.76) at the upper end of that range. Within 1.5 eV of the Fermi level it is lowest (0.17) at the lower end of that range."]}, "run_times": {"this_property": ["Our DFT code, r²SCAN+rVV10 single point with density of states (5 atoms, 7×7×7 k-mesh, 13×13×13 k-mesh for the density of states): 14 s on 4 vCPUs (AMD EPYC)."]}}